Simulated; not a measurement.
{"property": "core-level binding energies and their shifts (XPS)", "surface": "bare Mo(110)", "species": "What this step leaves on the surface.", "step": "Dissociative adsorption, on bare Mo(110): MoCl₅ dissociates at its bond to Cl", "equation": "MoCl₅ → MoCl₄* + Cl*", "notation": "A star marks what is bound to the surface.", "molecules": ["MoCl₅, molybdenum pentachloride"], "structure_from": "r²SCAN+rVV10 in our DFT code relaxed it, after a search with a learned potential. In that functional the step's energy is -8.30 eV, where a negative one is downhill. That doesn't show that the step occurs, and the product may have lower forms.", "series": ["Core levels after a step on several surfaces: MoCl₅ dissociates at its bond to Cl, changing the surface", "Core levels after a step on bare Mo(110): MCl₅ dissociates at its bond to Cl, changing the central atom M", "Core levels after a step on bare Mo(110): a precursor of Mo dissociates at its bond to Cl, changing the rest of the precursor", "Core levels after a step on bare Mo(110): MoCl₅ loses one Cl after another, the first as it arrives from the gas, changing the number of ligands already lost"], "slab": "The slab was cut from the bulk crystal, with 4 atomic layers. The lowest 2 are held at the bulk's places. Here its cell has 65 Mo and 5 Cl in all, on 1.12 nm², which makes 0.89 of the added species per nm².", "definition": "A binding energy is the energy that takes one electron out of that atom's core shell, with the other electrons relaxed and the nuclei held, as in the main line of an X-ray photoelectron spectrum (XPS). It counts from the Fermi level. For a shift from a gas, the clean face's work function is added. A shift is this line less the other, so that a positive one is a higher binding energy. Its initial-state part is the change in the depth of the shell's Kohn–Sham level without a hole, and its final-state part is the rest, which is negative where the hole is better screened. Satellites, multiplets and vibrations are left out.", "method": "Plane-wave PAW DFT in VASP 6.6.1, in r²SCAN, RPBE and PBEsol, all on that one structure, with a cutoff of 450 eV, real-space projectors, Gaussian smearing of 0.15 eV, a Γ-centred 3×3 mesh, and the Coulomb kernel cut off across the vacuum. The PAW files are Mo_sv and Cl_GW. Each energy is the difference of two self-consistent total energies, with and without the hole (ΔSCF). The hole is spherical and has no spin, and the rest of the core is frozen. The runs have no spin. The electron goes to the Fermi level. Our own classical correction, for a charge and its mirror image with the calculated dipole, takes out the repulsion of the hole's periodic images. Charges are Bader's, from critic2, and count the hole's own. They're only a rough guide to a shift, since a hole makes its atom's basin swell, and the border between two atoms of one element moves easily. So a species' gain of Bader electrons overstates what the hole draws from the slab, most of all where its atom is bonded to the surface. A bond here is a distance within about 0.4 Å of the sum of two covalent radii.", "scale": "The calculation gives only differences, so each functional is made to match one measured line of each element, which no shift depends on: Mo 3d5/2 at 227.9 eV from the Fermi level in molybdenum (as given by the X-Ray Data Booklet); Cl 2p3/2 at 207.39 eV in HCl gas (as given by Beach, 1985).", "known_errors": "Our lab check was on faces of metals, clean and with atoms or small molecules. r²SCAN missed 19 measured shifts of the substrate's own top atoms by 0.07 eV on average, or 20% of their mean size (RPBE by 0.06 eV and PBEsol by 0.06 eV), and by 0.1 at most, and had the right sign in 15 of the 15 of 0.2 eV or more. It missed 34 binding energies by 0.20 eV on average, or 0.05% (RPBE by 0.26 eV and PBEsol by 0.27 eV), and by 0.7 at most. In a change of those from one species or surface to another it missed by 0.29 eV, or 23% of the changes' mean size. That met our own marks. It had no case like this one, with such a species on this sort of substrate, so these values' errors may be larger. A transition metal's own line in a compound is less sure: r²SCAN missed 6 measured shifts of Ti, Cr, Fe and Co between gases by 0.45 eV on average, or 18% (HSE06 by 0.30 eV). On the molecules by which we chose the PAW files, r²SCAN's shifts differed on average from those of all-electron PySCF, whose whole core relaxes, by 0.17 eV for Mo (3%; 4 molecules; 0.04 eV in the final-state part alone) and 0.09 eV for Cl (3%; 7 molecules; 0.03 eV in the final-state part alone). In tests on Al, Cu or Ru, a line moved by 0.02 eV on average and 0.07 at most with the holes twice as far apart, at the same coverage (6 holes, in PBEsol); by 0.01 eV on average and 0.02 at most with a finer k-mesh (6 holes, in PBEsol); by 0.04 eV on average and 0.14 at most with a cutoff of 600 eV and exact projectors (6 holes, in r²SCAN). At the top of a tall species the holes' distance moved one by 0.11 eV. No thicker slab of a metal was tested. No shift of a surface species from a free molecule was checked against measurements, and such a one also has the error of the face's vacuum level. The lines are for this coverage, and include the field of the species in the other cells. In three PBEsol tests outside metals, a quarter of the coverage moved a line by 0.14 to 0.37 eV, or 14 to 27% of the species' change to the vacuum level. A line also depends on its structure: bonds 0.02 Å shorter moved one molecule's Hf 4f by 0.22 eV.", "doubts_on_the_structure": ["Each line's atom is described by its bonds in the structure that was used."], "substrate": {"about": "Its own lines are of a hole in a supercell of 64 atoms of the bulk crystal, at the slab's calculated lattice. The scales' crystals have lattices of their own, so even a pure metal's line can differ a little from the one that sets its scale.", "binding_energy_eV": {"Mo 3d5/2": {"r²SCAN": 227.9, "RPBE": 227.9, "PBEsol": 227.9}}, "clean_face's_work_function_eV": {"r²SCAN": 4.63, "RPBE": 4.45, "PBEsol": 4.74}, "work_function_with_the_species_in_r²SCAN_eV": 4.43}, "lines": [{"line": "Mo 3d5/2", "atom": "Mo1", "which_is": "Mo in Cl4Mo, bonded to 4 Cl, and to 3 Mo of the surface", "atoms_like_it_with_itself": 1, "bond_lengths_ang": {"Cl": [2.43, 2.44, 2.6, 2.61], "surface Mo": [2.45, 2.46, 3.21]}, "height_over_the_clean_face's_outermost_heavy_atom_ang": 2.0, "binding_energy_eV": {"r²SCAN": 227.8, "RPBE": 227.8, "PBEsol": 227.82}, "shifts": [{"from": "the substrate's own line", "eV": {"r²SCAN": -0.09, "RPBE": -0.09, "PBEsol": -0.08}, "initial-state_part_in_r²SCAN_eV": 0.09, "final-state_part_in_r²SCAN_eV": -0.18}, {"from": "free Mo(CO)6's Mo bonded to 6 C", "eV": {"r²SCAN": -2.41, "RPBE": -2.46, "PBEsol": -2.23}, "initial-state_part_in_r²SCAN_eV": 0.68, "final-state_part_in_r²SCAN_eV": -3.09}], "in_r²SCAN": {"bader_charge_without_and_with_the_hole_e": [0.83, 0.5], "species'_gain_of_bader_electrons_with_the_hole": 1.19, "correction_for_the_hole's_images_already_included_eV": 0.0}}, {"line": "Cl 2p3/2", "atom": "Cl2", "which_is": "Cl, bonded to 3 Mo of the surface", "atoms_like_it_with_itself": 1, "bond_lengths_ang": {"surface Mo": [2.46, 2.55, 2.63]}, "height_over_the_clean_face's_outermost_heavy_atom_ang": 1.9, "binding_energy_eV": {"r²SCAN": 199.33, "RPBE": 199.36, "PBEsol": 199.41}, "shifts": [{"from": "free HCl's Cl bonded to H", "eV": {"r²SCAN": -3.42, "RPBE": -3.58, "PBEsol": -3.24}, "initial-state_part_in_r²SCAN_eV": 0.91, "final-state_part_in_r²SCAN_eV": -4.33}], "in_r²SCAN": {"bader_charge_without_and_with_the_hole_e": [-0.63, -0.11], "species'_gain_of_bader_electrons_with_the_hole": 0.55, "correction_for_the_hole's_images_already_included_eV": 0.0}}, {"line": "Cl 2p3/2", "atom": "Cl3", "which_is": "Cl in Cl4Mo, bonded to Mo, and to 3 Mo of the surface", "atoms_like_it_with_itself": 2, "bond_lengths_ang": {"Mo": [2.6], "surface Mo": [2.52, 2.76, 2.85]}, "height_over_the_clean_face's_outermost_heavy_atom_ang": 2.2, "binding_energy_eV": {"r²SCAN": 199.45, "RPBE": 199.46, "PBEsol": 199.51}, "shifts": [{"from": "free HCl's Cl bonded to H", "eV": {"r²SCAN": -3.3, "RPBE": -3.48, "PBEsol": -3.14}, "initial-state_part_in_r²SCAN_eV": 1.04, "final-state_part_in_r²SCAN_eV": -4.34}], "in_r²SCAN": {"bader_charge_without_and_with_the_hole_e": [-0.64, -0.1], "species'_gain_of_bader_electrons_with_the_hole": 0.62, "range_of_the_like_atoms'_initial-state_shifts_from_this_one_eV": [0.0, 0.07], "correction_for_the_hole's_images_already_included_eV": 0.0}}, {"line": "Cl 2p3/2", "atom": "Cl4", "which_is": "Cl in Cl4Mo, bonded to Mo, and to Mo of the surface", "atoms_like_it_with_itself": 2, "bond_lengths_ang": {"Mo": [2.44], "surface Mo": [2.51]}, "height_over_the_clean_face's_outermost_heavy_atom_ang": 2.6, "binding_energy_eV": {"r²SCAN": 198.89, "RPBE": 198.92, "PBEsol": 198.97}, "shifts": [{"from": "free HCl's Cl bonded to H", "eV": {"r²SCAN": -3.87, "RPBE": -4.02, "PBEsol": -3.68}, "initial-state_part_in_r²SCAN_eV": 0.28, "final-state_part_in_r²SCAN_eV": -4.15}], "in_r²SCAN": {"bader_charge_without_and_with_the_hole_e": [-0.61, -0.06], "species'_gain_of_bader_electrons_with_the_hole": 0.68, "range_of_the_like_atoms'_initial-state_shifts_from_this_one_eV": [0.0, 0.05], "correction_for_the_hole's_images_already_included_eV": -0.01}}, {"line": "Mo 3d5/2", "atom": "Mo5", "which_is": "surface Mo bonded to 10 Mo, and to Mo and Cl of the species", "atoms_like_it_with_itself": 3, "bond_lengths_ang": {"Mo": "2.65 to 3.18", "species Mo": [2.46], "species Cl": [2.52]}, "height_over_the_clean_face's_outermost_heavy_atom_ang": 0.0, "binding_energy_eV": {"r²SCAN": 227.71, "RPBE": 227.71, "PBEsol": 227.71}, "shifts": [{"from": "the substrate's own line", "eV": {"r²SCAN": -0.18, "RPBE": -0.18, "PBEsol": -0.19}, "initial-state_part_in_r²SCAN_eV": -0.19, "final-state_part_in_r²SCAN_eV": 0.01}], "in_r²SCAN": {"bader_charge_without_and_with_the_hole_e": [0.19, -0.27], "range_of_the_like_atoms'_initial-state_shifts_from_this_one_eV": [-0.01, 0.33], "correction_for_the_hole's_images_already_included_eV": 0.0}}, {"line": "Mo 3d5/2", "atom": "Mo6", "which_is": "surface Mo bonded to 10 Mo, and to 2 Cl of the species", "atoms_like_it_with_itself": 1, "bond_lengths_ang": {"Mo": "2.68 to 3.16", "species Cl": [2.63, 2.85]}, "height_over_the_clean_face's_outermost_heavy_atom_ang": 0.1, "binding_energy_eV": {"r²SCAN": 227.74, "RPBE": 227.73, "PBEsol": 227.75}, "shifts": [{"from": "the substrate's own line", "eV": {"r²SCAN": -0.15, "RPBE": -0.16, "PBEsol": -0.15}, "initial-state_part_in_r²SCAN_eV": 0.07, "final-state_part_in_r²SCAN_eV": -0.22}], "in_r²SCAN": {"bader_charge_without_and_with_the_hole_e": [0.21, -0.2], "correction_for_the_hole's_images_already_included_eV": 0.0}}, {"line": "Mo 3d5/2", "atom": "Mo7", "which_is": "surface Mo bonded to 10 Mo, and to Cl of the species", "atoms_like_it_with_itself": 6, "bond_lengths_ang": {"Mo": "2.62 to 3.16", "species Cl": [2.76]}, "height_over_the_clean_face's_outermost_heavy_atom_ang": 0.0, "binding_energy_eV": {"r²SCAN": 227.72, "RPBE": 227.7, "PBEsol": 227.71}, "shifts": [{"from": "the substrate's own line", "eV": {"r²SCAN": -0.18, "RPBE": -0.2, "PBEsol": -0.19}, "initial-state_part_in_r²SCAN_eV": -0.04, "final-state_part_in_r²SCAN_eV": -0.14}], "in_r²SCAN": {"bader_charge_without_and_with_the_hole_e": [0.06, -0.36], "range_of_the_like_atoms'_initial-state_shifts_from_this_one_eV": [-0.07, 0.2], "correction_for_the_hole's_images_already_included_eV": 0.0}}], "agreement_of_the_functionals": {"shifts_whose_sign_they_agree_on": 7, "shifts_whose_sign_they_disagree_on": 0, "other_shifts_within_0.1_eV_of_zero_in_one_or_more": 1, "their_mean_span": "0.16 eV, or 10% of the shifts' mean size"}, "clean_face's_top_atoms'_binding_energies_in_r²SCAN_eV": ["Mo bonded to 10 Mo, 0.0 Å deep: 227.71", "Mo bonded to 14 Mo, 2.1 Å deep: 228.03"], "structure": {"about": "In Å, with z along the outward normal. The atoms with lines are numbered, and the rest of the species and the slab's nearest atoms follow.", "cell_ang": [[10.891, 0.0, 0.0], [-3.63, 10.268, 0.0], [0.0, 0.0, 20.0]], "atoms": ["Mo1 0.00 0.00 0.00", "Cl2 -1.97 4.44 -0.09", "Cl3 -2.50 0.72 0.13", "Cl4 0.61 2.29 0.59", "Mo5 -1.38 0.06 -2.03", "Mo6 -2.33 2.63 -1.97", "Mo7 4.14 0.03 -2.00", "Cl 2.49 -0.76 0.08", "Cl -0.54 -2.30 0.57", "Mo 1.36 0.04 -2.04", "Mo -3.28 5.25 -2.01", "Mo -0.48 -2.54 -1.91", "Mo 0.52 2.60 -1.91", "Mo -0.42 5.15 -1.98", "Mo -4.14 0.08 -1.99", "Mo -0.45 1.35 -4.16", "Mo -2.28 -1.24 -4.18", "Mo -1.36 3.90 -4.13", "Mo 5.00 1.33 -4.17", "Mo 3.18 -1.24 -4.17", "Mo -5.03 2.64 -2.04", "Mo -3.19 1.33 -4.18", "Mo 5.02 -2.55 -2.04", "Mo 2.35 -2.52 -2.05", "Mo 3.16 2.63 -2.07", "Mo 5.88 -1.23 -4.17", "Mo -4.08 3.90 -4.16", "Mo 0.42 -1.24 -4.17", "Mo 2.27 1.34 -4.18", "Mo -3.18 -2.53 -2.08"]}, "run_times": ["the ground state of a slab in VASP, in PBEsol and then RPBE and then r²SCAN (70 atoms): 1,635 s on 16 vCPUs (Intel Xeon).", "a core hole of a slab in VASP, in PBEsol and then RPBE and then r²SCAN, 7 runs (70 atoms): 1,959 to 4,095 s each on 16 vCPUs (AMD EPYC, Intel Xeon)."]}